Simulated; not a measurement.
{"formula": "Au5InGa", "space_group": "P4/mmm", "property": "orbital make-up of the electronic states", "method": {"name": "r²SCAN, with Löwdin's projections of the states", "program": "our DFT code", "known_error": "In our tests on 61 crystals, our DFT code and VASP agreed within 0.05 eV on a centre and 1 point on a share nine times in ten, but another choice of orbitals often changes a share by 10 to 60% of itself, and typically moves a centre by 0.1 eV, or by 0.3 for an early metal's d and 0.7 for a metal's p."}, "notes": ["Our DFT code projects the states on free atoms' orbitals, made orthogonal by Löwdin's method, and our own script averages over energy, so counts and shares are approximate.", "A shell's centre is the mean energy of the middle 80% of its filled states, over all its element's atoms, and its marks are the means around their 10% and 90% points. Its count includes its share of the bonds, so a formally empty shell has one too.", "Energies are from the Fermi level, and states are counted down to −12 eV, or −17 for In 5s, In 5p, Ga 4s and Ga 4p. A shell may have gaps between its marks, so its centre is a mean and needn't be a level. Weight in a distant band can pull a mark far out, and the centre too.", "Densities of states are of both spins, and are converged to about 5%, except beside narrow peaks and in dips. Those at the Fermi level are averaged over about 0.1 eV, so beside a steep edge they take in its tail.", "The rest of the states lies in shells that aren't named, such as most elements' outer s, or in no orbital, as between the atoms. Most metals' empty p shells aren't projected on, so their neighbours' counts and shares take in part of that weight.", "These states are calculated without spin–orbit coupling, which would split Au 5d and In 5p."], "structure": {"cell": {"a": 4.299, "c": 7.058}, "sites": [["Au", "1a", 0, 0, 0], ["Au", "4i", 0, 0.5, 0.2877], ["In", "1c", 0.5, 0.5, 0], ["Ga", "1d", 0.5, 0.5, 0.5]], "relaxed_in": "r²SCAN", "starting_structure": "a calculated one from the Alexandria database"}, "values": {"filled_shells": {"Au 5d": {"electrons_per_atom": 9.7, "centre_eV": -4.65, "lower_mark_eV": -6.2, "upper_mark_eV": -2.9}, "In 5s": {"electrons_per_atom": 1.3, "centre_eV": -6.16, "lower_mark_eV": -9.2, "upper_mark_eV": -1.2}, "In 5p": {"electrons_per_atom": 2.3, "centre_eV": -4.25, "lower_mark_eV": -7.8, "upper_mark_eV": -0.6}, "Ga 4s": {"electrons_per_atom": 1.3, "centre_eV": -7.3, "lower_mark_eV": -9.9, "upper_mark_eV": -1.6}, "Ga 4p": {"electrons_per_atom": 2.5, "centre_eV": -4.27, "lower_mark_eV": -7.5, "upper_mark_eV": -0.6}}, "states_at_the_fermi_level_per_eV_per_atom": 0.3, "mean_states_per_eV_per_atom_in_ranges_from_the_fermi_level": {"−1.5 to 0 eV": 0.32, "−0.3 to 0 eV": 0.31, "0 to 0.3 eV": 0.31, "0 to 1.5 eV": 0.29}, "shares_at_the_fermi_level_percent": {"Au 5d": 20, "In 5p": 17, "Ga 4p": 16, "In 5s": 6, "Ga 4s": 4, "the rest": 37}, "states_at_the_fermi_level_per_eV_per_atom_of_its_element": {"Au 5d": 0.085, "In 5s": 0.12, "In 5p": 0.35, "Ga 4s": 0.08, "Ga 4p": 0.35}}, "ground_state": {"method": "r²SCAN", "program": "our DFT code", "energy_above_hull_meV_per_atom": 49, "magnetic_order": "none"}, "notes_on_the_results": {"notes": ["Within 1.5 eV of the Fermi level the density of states, per eV and atom and averaged over about 0.1 eV, is highest (0.35) at −1.20 eV. Within 1.5 eV of the Fermi level it is lowest (0.24) at the lower end of that range."]}, "run_times": {"this_property": ["Our DFT code, r²SCAN single point with density of states (7 atoms, 320 k-points, 2,250-point k-mesh for the density of states): 36 s on 4 vCPUs (AMD EPYC)."]}}